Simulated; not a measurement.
{"material": "perovskite NdGaO₃, stress-free", "wanted": "its permittivity, soft modes and gap, as a capacitor's dielectric", "series": ["perovskite NdMO₃, stress-free: M changes", "perovskite AGaO₃, stress-free: A changes"], "method": "Plane-wave PAW DFT in VASP 6.6.1 (a patched build, r10), at 0 K and without spin, in a neutral periodic cell, Nd₄Ga₄O₁₂. It has a cutoff of 600 eV, mostly the GW potentials, a correction for Pulay stress, and 16 k-points, moved a quarter of a step off Γ. The 4f shell of Nd is held in the core. The learned potential PET-MAD searched for distortions from 34 shaken starts, and PBEsol relaxed its lowest minimum. Each functional relaxed the atoms and the lattice itself, and went on downhill wherever a vibration at Γ was unstable, alone or with a strain, whose stiffness was taken from the learned potential. So only distortions with this cell's period were tried. Force constants are by central differences: along all 57 directions in PBEsol, and along the soft and polar ones (5 in r²SCAN+rVV10 and 5 in the LDA) in the others, with PBEsol's between the rest. Optical permittivities and Born charges are by perturbation theory, which VASP doesn't have for meta-GGAs. So each permittivity that is labelled r²SCAN+rVV10 has that functional's structure and forces, but PBEsol's optical part and Born charges on that structure. For fields of 1 MV/cm, the atoms are relaxed at fixed strain under the field's forces on their zero-field Born charges, with the symmetry that the field leaves. Gaps are on a finer mesh through Γ. A hybrid's is for the r²SCAN+rVV10 structure, as PBEsol's gap there plus the hybrid's change from it on a coarse mesh. The dielectric-dependent hybrid is PBE0 with its share of exact exchange set to 1 over PBEsol's mean optical permittivity there. In r²SCAN+rVV10 the force on an atom of Ga has a numerical ripple as it crosses the real-space grid. That was measured by sliding the whole crystal rigidly, at one k-point, and taken off the force constants, though some of it remains in the structure and in the values in a field. ", "definitions": "Permittivities are relative and at fixed strain, for one domain with classical ions at 0 K, and have no part from moving walls, hopping defects or carriers. a, b and c are the conventional axes of the ideal perovskite structure, as this cell deforms them. Where it shears them, values along a, b and c are along the three perpendicular directions that lie nearest to them. A mean is a third of the trace. A numerical range is for every force constant being 0.1 eV/Å² stiffer or softer, and a permittivity is given as over a value where a direction that carries a dipole is too flat to resolve. The permittivity between two fields is the change in electric displacement over the change in field, each applied to the relaxed cell. An axis's soft mode is the lowest transverse vibration that gives at least a tenth of the ions' permittivity along it, or else the one that gives most. Where several give about a tenth, a slight change in the forces can change which that is. A negative frequency is an imaginary one. A polar distortion is one that allows a polarisation which the ions on their ideal sites wouldn't, and may be only a dopant's off-centring. Shifts are from the nearest ideal sites, less the anions' mean shift. Their polarisation has no part from the electrons, and includes that of the atoms that move around a dopant or vacancy, which isn't ferroelectricity. Space groups hold within 0.012 Å, and coordinations are Hoppe's effective ones. A cell's framework is the bonds of the cations on Ga's sites, up to 1.3 times each one's mean length. The cell counts as its phase while it keeps most of the ideal framework's bonds, gains few others, and keeps roughly its shape, so it may be tilted, distorted, or rebuilt around a dopant.", "known_errors": ["Against measurements, where the first method is judged by marks that were set beforehand. In these checks alone, a cell with any polar distortion counts as having a 1/ε of 0, since none of the measured crystals is ferroelectric.", "1/ε of zirconates, hafnates, scandates and like perovskites at room temperature, in r²SCAN+rVV10, PBEsol and the LDA: 22 values are off by a mean 10%, 13% and 11%, or with signs −2.5%, −8% and −2.3% (mark 20%). That passes.", "1/ε between undoped oxides or their axes, in r²SCAN+rVV10, PBEsol and the LDA: 20 changes are off by 23%, 24% and 26% of their mean size (mark 50%); the sign is right in 20, 20 and 20 of 20 (mark 80%). That passes. Scored again afterwards, with each polar cell's own permittivity: 20 changes are off by 24%, 26% and 26% of their mean size; the sign is right in 20, 19 and 20 of 20.", "The permittivity in a field has no check against measurements for such oxides.", "Undoped oxides' soft modes at room temperature, in r²SCAN+rVV10, PBEsol and the LDA: 11 values are off by a mean 17%, 27% and 15%, or with signs −14%, −27% and −9% (mark 15%). That misses.", "Undoped oxides' lattice constants at room temperature, in r²SCAN+rVV10, PBEsol and the LDA: 12 values are off by a mean 0.2%, 0.3% and 1.2%, or with signs −0.2%, −0.3% and −1.2% (mark 0.5%). That passes.", "Undoped oxides' optical permittivity, which for the first method is PBEsol's on its structure, in r²SCAN+rVV10, PBEsol and the LDA: 7 values are off by a mean 15%, 16% and 15%, or with signs 15%, 16% and 15% (mark 10%). That misses.", "Undoped oxides' gaps, mostly optical ones, in HSE06, the dielectric-dependent hybrid, r²SCAN+rVV10, PBEsol and the LDA: 18 values are off by a mean 8%, 6%, 29%, 42% and 40%, or with signs −2.6%, 3.0%, −29%, −42% and −40% (mark 10%); 11 changes are off by 38%, 20%, 38%, 48% and 43% of their mean size (mark 50%); the sign is right in 10, 11, 10, 9 and 10 of 11 (mark 80%). That passes.", "A ferroelectric cell's permittivity is that of one frozen domain. So a dopant or strain that makes it more polar can lower it here, and yet raise it at room temperature, by bringing the Curie point nearer. No such permittivity has a check against measurements.", "A finer k-mesh moved a soft mode's force constant by up to 0.1 eV/Å² in rutile, anatase and SrTiO₃, which is about 3% of a permittivity of 100, and 30% of one of 1,000. Equivalent axes can differ by as much. Four cases were repeated whole on finer meshes, which moved their gaps by under 1%.", "In the first 63 repeats in Quantum ESPRESSO, with other potentials, PBEsol's 1/ε differed by a median 3%. Soft crystals differed more: KTaO₃'s permittivity was about 330 here and 2,500 there, and BaO's 109 and 75.", "The learned potential slightly favours polar forms. Of the first 135 cells that were searched again from another seed, two ended lower, by 1 and 4 meV per formula unit. "], "static_permittivity_along_a_b_c": {"r²SCAN+rVV10": [20.7, 20.7, 19.6], "PBEsol": [20.9, 20.9, 20.0], "LDA": [20.0, 20.0, 18.9]}, "mean_static_permittivity": {"r²SCAN+rVV10": 20.4, "PBEsol": 20.6, "LDA": 19.7}, "principal_static_permittivities": {"r²SCAN+rVV10": [19.6, 20.7, 20.8], "PBEsol": [20.0, 20.4, 21.4], "LDA": [18.9, 19.8, 20.3]}, "optical_permittivity_along_a_b_c": {"PBEsol on the r²SCAN+rVV10 structure": [4.93, 4.93, 4.8], "PBEsol": [4.91, 4.91, 4.78], "LDA": [4.86, 4.86, 4.72]}, "along b (the most polarisable axis in PBEsol)": {"static_permittivity's_numerical_range": {"r²SCAN+rVV10": [20.5, 20.9], "PBEsol": [20.7, 21.2], "LDA": [19.8, 20.2]}, "permittivity_between_fields_of_±1_MV_per_cm": {"r²SCAN+rVV10": 20.6, "PBEsol": 20.9, "LDA": 20.1}, "polarisation_gained_in_each_field_uC_per_cm2": {"r²SCAN+rVV10": [1.73, 1.73], "PBEsol": [1.76, 1.76], "LDA": [1.69, 1.69]}, "energy_stored_in_each_field_J_per_cm3": {"r²SCAN+rVV10": [0.87, 0.87], "PBEsol": [0.88, 0.88], "LDA": [0.85, 0.85]}}, "soft_mode_along_a_b_c_per_cm": {"r²SCAN+rVV10": [179, 179, 181], "PBEsol": [174, 174, 178], "LDA": [180, 180, 185]}, "its_share_of_the_ions'_permittivity": {"r²SCAN+rVV10": [0.13, 0.13, 0.29], "PBEsol": [0.12, 0.12, 0.28], "LDA": [0.11, 0.11, 0.26]}, "the_cell's_lowest_and_highest_optical_vibration_per_cm": {"PBEsol": [93, 668]}, "gap_eV": {"r²SCAN+rVV10": 4.57, "PBEsol": 3.77, "LDA": 4.08, "HSE06": 5.69, "dielectric-dependent hybrid": 5.97}, "dielectric-dependent_hybrid's_share_of_exact_exchange": 0.205, "space_group": {"r²SCAN+rVV10": "Pnma", "PBEsol": "Pnma", "LDA": "Pnma"}, "a_b_c_A": {"r²SCAN+rVV10": [3.864, 3.864, 3.855], "PBEsol": [3.87, 3.87, 3.852], "LDA": [3.833, 3.833, 3.818]}, "angles_deg": {"r²SCAN+rVV10": [90.0, 90.0, 90.8], "PBEsol": [90.0, 90.0, 91.3], "LDA": [90.0, 90.0, 91.1]}, "volume_per_formula_unit_A3": {"r²SCAN+rVV10": 57.56, "PBEsol": 57.68, "LDA": 56.08}, "mean_polar_shift_of_Ga_along_a_b_c_A": {"r²SCAN+rVV10": [0.0, 0.0, 0.0], "PBEsol": [0.0, 0.0, 0.0], "LDA": [0.0, 0.0, 0.0]}, "mean_angle_at_the_anions_that_join_octahedra_deg": {"r²SCAN+rVV10": 154.1, "PBEsol": 152.4, "LDA": 153.3}, "what_explains_them_in_r²SCAN+rVV10": {"by_element": {"Nd": {"mean_bond_A": 2.491, "shortest_bond_A": 2.358, "coordination": 7.6, "largest_shift_A": 0.25, "mean_PBEsol_born_charge_along_a_b_c_e": [4.17, 4.17, 3.89]}, "Ga": {"mean_bond_A": 1.981, "shortest_bond_A": 1.976, "coordination": 6.0, "largest_shift_A": 0.0, "mean_PBEsol_born_charge_along_a_b_c_e": [3.32, 3.32, 3.35]}, "O": {"largest_shift_A": 0.45, "mean_PBEsol_born_charge_along_a_b_c_e": [-2.5, -2.5, -2.42]}}, "framework's_bonds": {"ideal": 24, "lost": 0, "new": 0}, "valence_edge": {"over_the_mean_potential_at_the_oxygen_cores_eV": 121.78, "elements'_shares": {"O": 0.93, "Nd": 0.06}}, "conduction_edge": {"over_the_mean_potential_at_the_oxygen_cores_eV": 126.35}}, "r²SCAN+rVV10_structure": {"cell_A": [[3.838, 3.838, 0.0], [3.89, -3.89, 0.0], [0.0, 0.0, -7.711]], "fractional_positions": {"Nd": "0.9895 0.9564 0.5000; 0.0105 0.0436 0.0000; 0.5105 0.4564 0.5000; 0.4895 0.5436 0.0000", "Ga": "0.0000 0.5000 0.7500; 0.0000 0.5000 0.2500; 0.5000 0.0000 0.7500; 0.5000 0.0000 0.2500", "O": "0.0804 0.5171 0.5000; 0.9196 0.4829 0.0000; 0.2877 0.2883 0.7931; 0.4196 0.0171 0.5000; 0.2877 0.2883 0.2069; 0.5804 0.9829 0.0000; 0.2123 0.7883 0.7931; 0.2123 0.7883 0.2069; 0.7877 0.2117 0.7069; 0.7123 0.7117 0.7069; 0.7877 0.2117 0.2931; 0.7123 0.7117 0.2931"}}, "run_times": ["a search with the learned potential PET-MAD, 3 runs (10 to 20 atoms): 32 to 82 s each on 16 vCPUs (AMD EPYC).", "PBEsol relaxation in VASP, 6 runs (10 to 20 atoms): 26 to 173 s each on 16 vCPUs (AMD EPYC, Intel Xeon).", "PBEsol forces on displaced atoms in VASP, 2 runs (20 atoms): 316 to 474 s each on 16 vCPUs (AMD EPYC, Intel Xeon).", "r²SCAN+rVV10 relaxation in VASP, 4 runs (10 to 20 atoms): 358 to 1,224 s each on 16 vCPUs (AMD EPYC, Intel Xeon).", "PBEsol permittivity and Born charges by perturbation theory in VASP, 2 runs (20 atoms): 432 to 726 s each on 16 vCPUs (AMD EPYC, Intel Xeon).", "r²SCAN+rVV10 forces on displaced atoms in VASP, 2 runs (20 atoms): 578 to 995 s each on 16 vCPUs (AMD EPYC).", "r²SCAN+rVV10 forces on a crystal that slides across the grid in VASP (20 atoms): 625 s on 16 vCPUs (Intel Xeon).", "r²SCAN+rVV10 relaxation under constant forces in VASP (20 atoms): 619 s on 16 vCPUs (Intel Xeon).", "r²SCAN+rVV10 levels on a fine mesh in VASP (20 atoms): 292 s on 16 vCPUs (AMD EPYC).", "PBEsol relaxation under constant forces in VASP (20 atoms): 103 s on 16 vCPUs (Intel Xeon).", "PBEsol levels on a fine mesh in VASP, 4 runs (10 to 20 atoms): 70 to 218 s each on 16 vCPUs (AMD EPYC, Intel Xeon).", "LDA relaxation in VASP, 3 runs (10 to 20 atoms): 64 to 208 s each on 16 vCPUs (AMD EPYC).", "LDA forces on displaced atoms in VASP (20 atoms): 379 s on 16 vCPUs (AMD EPYC).", "LDA permittivity and Born charges by perturbation theory in VASP (20 atoms): 479 s on 16 vCPUs (AMD EPYC).", "LDA relaxation under constant forces in VASP (20 atoms): 150 s on 16 vCPUs (AMD EPYC).", "LDA levels on a fine mesh in VASP (20 atoms): 134 s on 16 vCPUs (AMD EPYC).", "HSE06 single point in VASP, 3 runs (10 to 20 atoms): 262 to 455 s each on 32 vCPUs (AMD EPYC).", "dielectric-dependent hybrid single point in VASP (20 atoms): 330 s on 32 vCPUs (AMD EPYC)."]}